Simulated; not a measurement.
{"formula": "KPuH2Br8", "space_group": "P-1", "property": "effective masses", "method": {"name": "r²SCAN+rVV10 without spin–orbit coupling or phonons, as the bare bands' conductivity masses, averaged over each edge's carriers at 300 K", "program": "The DFT code and BoltzTraP2 26.3.1"}, "notes": ["A carrier's mass is the harmonic mean over directions.", "The distance to the next band is the least at one k-point, among the states within 0.1 eV of the edge.", "The moments are held in their order, which a real crystal may have lost at 300 K. Another order, even of nearly the same energy, can halve or double a heavy mass.", "Values are capped at 50 mₑ. A heavier mass is only rough, and the interpolation's noise can make it far too light.", "In reality an actinide's 5f bands are much changed by spin–orbit coupling and by correlation, which are left out, so the figures for any edge that is made of them are only a rough guide.", "The remaining notes are on the crystal's structure and ground state.", "A partly filled 5f shell has several states in r²SCAN, and a calculation can end in one that is up to 0.1 eV per atom above the lowest, with another gap and another ranking of the magnetic orders.", "r²SCAN puts the filled 5f levels of plutonium too high and the empty ones too low, so the real gap may be much wider than r²SCAN's, as it was by 1.5 to 2 eV in our tests of three dioxides.", "r²SCAN+rVV10 can choose the wrong magnetic order, or give one to a crystal that really has none."], "caution": "Some of these results are doubtful; see the notes after them.", "structure": {"cell": {"a": 6.686, "b": 6.967, "c": 9.131, "alpha": 114.07, "beta": 94.02, "gamma": 101.88}, "sites": [["K", "1a", 0, 0, 0], ["Pu", "1b", 0, 0, 0.5], ["H", "2i", 0.4614, 0.5324, 0.7982], ["Br", "2i", 0.0592, 0.7086, 0.2143], ["Br", "2i", 0.1525, 0.79, 0.6513], ["Br", "2i", 0.3807, 0.2506, 0.5405], ["Br", "2i", 0.5107, 0.7311, 0.9485]], "relaxed_in": "r²SCAN+rVV10", "starting_structure": "a calculated one from the Alexandria database"}, "values": {"electron_mass_mₑ": "over 50", "electron_masses_by_direction_mₑ": {"along [110]": "over 50", "at 10° from [1−10]": "over 50", "at 9° from the normal to the ab plane": "over 50"}, "electron_density_of_states_mass_mₑ": 22, "effective_density_of_conduction_states_at_300_K_per_cm3": 2.6e+21, "distance_to_the_next_conduction_band_of_its_spin_eV": 0.12, "hole_mass_mₑ": 4.6, "hole_masses_by_direction_mₑ": {"at 3° from b": 1.8, "at 13° from the normal to the bc plane": 11, "at 23° from [011]": 46}, "hole_density_of_states_mass_mₑ": 7.4, "effective_density_of_valence_states_at_300_K_per_cm3": 5e+20, "distance_to_the_next_valence_band_of_its_spin_eV": 0.01}, "ground_state": {"method": "r²SCAN+rVV10", "program": "dft", "energy_above_hull_meV_per_atom": 62, "magnetic_order": "antiferromagnetic"}, "notes_on_the_results": {"notes": ["Electrons: 1500 mₑ along [110], 15000 at 10° from [1−10] and 32000 at 9° from the normal to the ab plane, with a harmonic mean of 3900. Their density-of-states mass, with all bands and valleys, is 22.0 mₑ. At the edge's own wavevector, the next band of its spin lies 0.19 eV higher. Among the states within 0.1 eV of the edge, that vertical distance falls to about 0.12 eV.", "The gap of these bands, 0.86 eV, is well under HSE06's, 1.55, so their edges may be other states than the real ones, or have other shapes.", "The magnetic cell is twice as large as the crystal's primitive cell. That folds the bands, so the next band can be the same one, brought from another wavevector.", "The remaining notes are on the crystal's structure and ground state.", "The crystal's relaxation moved far from the starting structure.", "The ground state's moments on plutonium are the spins alone, without the orbital moments that spin–orbit coupling brings. The real moments on plutonium, and their order, may be quite different, or they may vanish."], "on_the_method": {"known_error": "We have no test on magnets or on bands as narrow as its electrons' and holes', whose masses depend strongly on the functional, and whose real carriers often hop as small polarons."}}, "run_times": {"this_property": ["r²SCAN+rVV10 single point with band energies, 6 runs (24 atoms, 60 k-points, spin-polarised): from 3.1 min (bands at 42 k-points) to 13 min (bands at 290 k-points) on 16 vCPUs, summing to 49 min.", "BoltzTraP2, band interpolation and Boltzmann transport (24 atoms, 30 bands, 561 irreducible k-points): 7 s on 4 vCPUs (AMD EPYC).", "Together these used 13 vCPU-hours."]}}